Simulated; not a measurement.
{"formula": "RhTaO4", "space_group": "Cmmm", "property": "Bader charges", "method": {"name": "r²SCAN, with Bader's analysis of the density", "program": "our DFT code", "known_error": "In our tests on over 100 crystals, our DFT code's and VASP's mean charges of an element differed by 0.01 e in the median, and by about 0.3 e at most, in perchlorates, where our DFT code's match a calculation with all the electrons."}, "notes": ["Sites are numbered by element in the order of the structure's list, and are given only where an element's atoms differ by 0.05 e or more.", "A Bader charge is not an oxidation state: in a salt it's usually smaller, and in an alloy it also counts how the atoms share the space.", "Our own script averages the atoms' charges, and gives any maximum of the density on a bond between two like atoms of a non-metal or metalloid to those atoms.", "Electrons between the atoms, as in an electride, count as an atom's unless the density has a maximum there.", "The values leave out spin–orbit coupling.", "The remaining notes are on the crystal's structure and ground state.", "The ground state's two gaps alone don't show whether spin–orbit coupling has inverted the bands."], "caution": "The crystal's structure or ground state is in some doubt; see the notes after the results.", "structure": {"cell": {"a": 6.508, "b": 6.59, "c": 3.12}, "sites": [["Rh", "2a", 0, 0, 0], ["Ta", "2c", 0.5, 0, 0.5], ["O", "4h", 0.1983, 0, 0.5], ["O", "4i", 0, 0.309, 0]], "relaxed_in": "r²SCAN", "starting_structure": "a calculated one from the Materials Project"}, "values": {"mean_charges_e": {"Rh": 1.49, "Ta": 3.02, "O": -1.13}, "charges_of_unlike_sites_e": {"O1": -1.08, "O2": -1.18}, "mean_basin_volumes_Å3": {"Rh": 11.7, "Ta": 9.2, "O": 11.5}}, "ground_state": {"method": "r²SCAN", "program": "our DFT code", "energy_above_hull_meV_per_atom": 53, "magnetic_order": "none"}, "notes_on_the_results": {"notes": ["The remaining notes are on the crystal's structure and ground state.", "The crystal lies 53 meV per atom above another structure of this formula, one from our own calculations in space group P-42_1m.", "The ground state's bands, in r²SCAN, touch or overlap only slightly, and that functional can close a real gap."]}, "run_times": {"this_property": ["Our DFT code, r²SCAN single point with Bader charges (6 atoms, 1,296 k-points): 24 s on 4 vCPUs (Intel Xeon)."]}}